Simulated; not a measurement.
{"reaction": "Hf(NMe2)4(PH3) → Hf(NMe2)4 + PH3", "what": "Loss of PH3 from tetrakis(dimethylamido)(phosphine)hafnium as a neutral molecule, in the gas", "ligands": {"NMe2": "dimethylamido", "PH3": "phosphine"}, "about": "Each species is calculated as one uncharged molecule in vacuum, in its lowest form found, whatever its form in a real solid, liquid or vapour. Molecules are chosen to fill series, and some have never been made.", "series": ["Loss of PH3 from M(NMe2)4(PH3) as a neutral molecule, in the gas", "Loss of L from Hf(NMe2)4L as a neutral molecule, in the gas", "Loss of PH3 from Hf(PH3)Z4 as a neutral molecule, in the gas"], "method": {"program": "The DFT code, in Gaussian basis sets, with all electrons and scalar relativity (X2C).", "structures": "Shapes, conformers and spins were searched with the learned potential OrbMol-v2. The lowest few of each spin were then relaxed in PBE0-D3(BJ), which also gave the harmonic vibrations. That used x2c-TZVPPall on C and H, and the energies' basis on other atoms.", "energies": "Single points on those structures, each with a search for lower electronic states, in x2c-TZVPPall (quadruple zeta from K on) with added diffuse functions, and with no counterpoise correction. Open shells are unrestricted, and so is a singlet where that lowers it. Each species has the spin that is lowest in ωB97M-V, which is the main method. ωB97M(2) is a double hybrid.", "CCSD(T)": "On restricted Hartree–Fock orbitals, in x2c-TZVPPall, plus MP2's change on going to x2c-QZVPPall with added diffuse functions. Hf to Hg instead have cc-pwCVTZ-PP and cc-pwCVQZ-PP, with core potentials. The valence is correlated, with any shells just under it, and the rest is frozen. It isn't extrapolated to a complete basis.", "thermal_terms": "An ideal gas at 1 bar, of rigid rotors with PBE0-D3(BJ)'s unscaled harmonic vibrations. The entropy of modes under about 100 cm⁻¹ is damped by Grimme's formula. Only one conformer counts, so entropies and free energies of floppy molecules are rough. All the methods share these terms, and the spin–orbit shift.", "charges_and_bond_orders": "Intrinsic charges and spin populations come from the DFT code's own form of intrinsic atomic orbitals, and bond orders are Wiberg–Mayer indices in similar orbitals.", "spin_orbit_coupling": "Its shift is that of self-consistent two-component PBE0, in a triple-zeta basis with spin–orbit core potentials on heavy atoms. A light degenerate radical has its first-order lowering instead, and a free F, Cl or Br atom has its hydride's shift plus that lowering (an atom's from the DFT code's built-in PBE atom)."}, "check_against_measurements": "This reaction counts as unchecked, as the check had too few cases like it. On 25 measured binding enthalpies of neutral ligands (mostly CO on transition metals, and amines and ethers on group 13), ωB97M-V is off by a mean of 13 kJ/mol (12%), and misses the marks that were set beforehand.", "check_of_the_search": "Of 139 random reactions that were searched again, with 2.5 times the effort and other random starts, 0 of 263 species and 2 of 32 saddles came out over 4 kJ/mol lower. The largest fall in a barrier was 41 kJ/mol (13%). The reaction enthalpies moved by a mean of 0.1 kJ/mol (0.04%). That leaves out 1 whose repeat hadn't ended.", "products_less_reactants": {"enthalpy_at_298_K_kJ_per_mol": {"ωB97M-V": 15.6, "PBE0-D3(BJ)": 20.4, "r²SCAN-D4": 17.6, "ωB97M(2)": 17.2, "CCSD(T)": 15.9}, "agreement": "The 5 values agree on its sign. They span 5 kJ/mol, or 31% of ωB97M-V's.", "its_parts_kJ_per_mol": {"ωB97M-V electronic energy": 21.3, "spin–orbit shift": -0.1, "PBE0-D3(BJ) zero-point energy": -7.0, "heating to 298 K": 1.4}, "PBE0-D3(BJ)_entropy_at_298_K_J_per_mol_K": 155, "ωB97M-V_Gibbs_energy_at_1_bar_kJ_per_mol": {"298 K": -30, "500 K": -62, "700 K": -92}, "D3(BJ)_dispersion's_part_of_PBE0's_value_kJ_per_mol": 23.1}, "the_broken_bond_in_PBE0-D3(BJ)": {"ligand": "PH3", "distances_Å": {"Hf–P": 2.984}, "bond_order": 0.23, "relaxed_force_constant_N_per_m": 21, "ligand's_intrinsic_charge_e": 0.09, "ligand's_Bader_charge_e": 0.01, "electronic_energy_to_part_the_unrelaxed_fragments_kJ_per_mol": 45, "their_relaxation_afterwards_kJ_per_mol": {"the rest": -18, "the ligand": -1}}, "ceilings_on_the_rate": {"method": "A rough ceiling, as no path was searched: the equilibrium constant, times the rate at which the two products would rejoin if every collision of hard spheres 5 Å across did so, and at most kT/h. A barrier to rejoining, a change of spin or the need to line up makes the real rate lower, perhaps by powers of ten. It's the forward rate alone, in the high-pressure limit, so a small molecule at a reactor's pressure can be far slower, and a surface far faster. The rates aren't checked against measurements, and an error of 10 kJ/mol changes one 8-fold at 300 °C. The methods share their entropies, whose error can be tenfold too, and isn't in the spread.", "200 °C": "In every method it's at the cap that kT/h sets, 10^13.0 per s, so the energies don't limit it.", "300 °C": "In every method it's at the cap that kT/h sets, 10^13.1 per s, so the energies don't limit it.", "400 °C": "In every method it's at the cap that kT/h sets, 10^13.1 per s, so the energies don't limit it."}, "species": [{"species": "Hf(NMe2)4(PH3)", "name": "tetrakis(dimethylamido)(phosphine)hafnium", "formula": "C8H27HfN4P", "spin": "singlet", "starts_relaxed": {"by the learned potential": 48, "by DFT, until clearly higher": 4}, "in_PBE0-D3(BJ)": {"bonds_to_the_centre": [{"ligand": "NMe2", "count": 1, "distances_Å": {"Hf–N": 2.043}, "bond_order": 0.91, "relaxed_force_constant_N_per_m": 284, "ligand's_intrinsic_charge_e": -0.34}, {"ligand": "NMe2", "count": 3, "distances_Å": {"Hf–N": 2.055}, "bond_order": 0.92, "relaxed_force_constant_N_per_m": 274, "ligand's_intrinsic_charge_e": -0.36}, {"ligand": "PH3", "count": 1, "distances_Å": {"Hf–P": 2.984}, "bond_order": 0.23, "relaxed_force_constant_N_per_m": 21, "ligand's_intrinsic_charge_e": 0.09}], "angles_degrees": {"N–Hf–N": [98, 102, 115, 120], "N–Hf–P": [70, 84, 167]}, "centre's_charge_e": {"intrinsic": 1.31, "Bader": 2.45}, "dipole_moment_D": 1.73, "highest_filled_level_eV": -5.44, "orbital_gap_eV": 5.03, "zero_point_energy_kJ_per_mol": 921.5, "entropy_at_298_K_J_per_mol_K": 687, "strongest_harmonic_infrared_bands_[cm⁻¹,km/mol]": [[990, 600], [1285, 196], [2952, 449], [2957, 593], [2988, 349]], "atoms_Å": "Hf 0.000 0.000 0.000; C 1.726 -1.819 1.633; N 1.769 -0.652 0.787; C 3.103 -0.140 0.645; H 2.094 -1.606 2.648; H 0.703 -2.196 1.732; H 2.338 -2.642 1.230; H 3.539 0.145 1.615; H 3.783 -0.884 0.201; H 3.107 0.742 0.004; C -0.411 1.024 2.856; N -1.064 0.477 1.692; C -2.474 0.307 1.921; H -0.557 0.389 3.743; H -0.796 2.024 3.110; H 0.666 1.112 2.692; H -2.671 -0.349 2.783; H -2.978 1.264 2.127; H -2.966 -0.142 1.055; C -1.895 -2.099 -1.387; N -0.565 -1.600 -1.161; C 0.415 -2.405 -1.848; H -2.173 -2.067 -2.453; H -2.000 -3.145 -1.061; H -2.638 -1.514 -0.839; H 0.368 -3.460 -1.538; H 1.426 -2.049 -1.640; H 0.269 -2.385 -2.939; C 0.915 2.921 -0.472; N 0.735 1.612 -1.044; C 1.247 1.530 -2.386; H 0.405 3.702 -1.058; H 0.515 2.960 0.545; H 1.978 3.203 -0.422; H 0.753 2.244 -3.062; H 1.094 0.529 -2.800; H 2.325 1.745 -2.428; P -2.213 1.415 -1.417; H -1.832 1.565 -2.769; H -2.127 2.785 -1.083; H -3.612 1.430 -1.672"}}, {"species": "Hf(NMe2)4", "name": "tetrakis(dimethylamido)hafnium (TDMAH)", "formula": "C8H24HfN4", "spin": "singlet", "starts_relaxed": {"by the learned potential": 32, "by DFT, until clearly higher": 2}, "in_PBE0-D3(BJ)": {"bonds_to_the_centre": [{"ligand": "NMe2", "count": 4, "distances_Å": {"Hf–N": 2.037}, "bond_order": 0.95, "relaxed_force_constant_N_per_m": 295, "ligand's_intrinsic_charge_e": -0.35}], "angles_degrees": {"N–Hf–N": [109, 110]}, "centre's_charge_e": {"intrinsic": 1.38, "Bader": 2.45}, "dipole_moment_D": 0.01, "highest_filled_level_eV": -5.77, "orbital_gap_eV": 5.47, "zero_point_energy_kJ_per_mol": 851.6, "entropy_at_298_K_J_per_mol_K": 632, "strongest_harmonic_infrared_bands_[cm⁻¹,km/mol]": [[989, 544], [1214, 177], [1290, 211], [2962, 997], [2994, 418]], "atoms_Å": "Hf 0.000 0.000 0.000; C -2.978 0.730 -0.700; N -1.653 0.371 -1.131; C -1.562 0.243 -2.564; H -3.298 1.694 -1.122; H -3.725 -0.018 -1.006; H -3.022 0.812 0.388; H -2.258 -0.514 -2.956; H -0.553 -0.059 -2.868; H -1.789 1.190 -3.077; C 2.290 -1.946 -0.928; N 0.897 -1.706 -0.658; C 0.079 -2.859 -0.944; H 2.461 -2.215 -1.982; H 2.885 -1.056 -0.715; H 2.688 -2.770 -0.318; H -0.980 -2.644 -0.759; H 0.353 -3.722 -0.319; H 0.166 -3.176 -1.994; C 2.376 1.677 0.791; N 1.301 1.558 -0.163; C 1.300 2.635 -1.117; H 2.343 0.863 1.524; H 2.324 2.622 1.354; H 3.363 1.642 0.306; H 0.472 2.526 -1.822; H 1.192 3.615 -0.628; H 2.233 2.668 -1.699; C -0.897 0.944 2.714; N -0.543 -0.226 1.950; C -0.604 -1.430 2.736; H -0.818 1.850 2.104; H -1.929 0.893 3.092; H -0.238 1.082 3.585; H -0.325 -2.298 2.136; H 0.078 -1.389 3.599; H -1.614 -1.607 3.134"}}, {"species": "PH3", "name": "phosphine", "formula": "H3P", "smiles": "P", "spin": "singlet"}], "run_times": ["search over shapes, conformers and spins, with the learned potential OrbMol-v2, 3 runs (4 to 41 atoms): 8 to 902 s each on 4 vCPUs (AMD EPYC).", "PBE0-D3(BJ) relaxations and vibrations, in the DFT code, 2 runs (37 to 41 atoms): 608 to 1,363 s each on 16 vCPUs (AMD EPYC).", "single points in four functionals, with PBE0's charges and bond orders, in the DFT code, 2 runs (37 to 41 atoms): 178 to 340 s each on 16 vCPUs (AMD EPYC).", "PBE0-D3(BJ) relaxations and vibrations, in the DFT code (4 atoms): 8 s on 4 vCPUs (AMD EPYC).", "single points in four functionals, with PBE0's charges and bond orders, in the DFT code (4 atoms): 8 s on 4 vCPUs (AMD EPYC).", "PBE0 single points without and with spin–orbit coupling, in the DFT code, 2 runs (37 to 41 atoms): 15 to 36 s each on 16 vCPUs (AMD EPYC).", "CCSD(T) in a triple-zeta basis, and MP2 in a quadruple-zeta one, in the DFT code (41 atoms): 142 s on one H200.", "CCSD(T) in a triple-zeta basis, and MP2 in a quadruple-zeta one, in the DFT code (37 atoms): 112 s on one H100.", "PBE0 single points without and with spin–orbit coupling, in the DFT code (4 atoms): 3 s on 4 vCPUs (AMD EPYC).", "CCSD(T) in a triple-zeta basis, and MP2 in a quadruple-zeta one, in the DFT code (4 atoms): 4 s on 4 vCPUs (AMD EPYC).", "PBE0-D3(BJ) single points of the two unrelaxed fragments, in the DFT code (37 atoms): 31 s on 16 vCPUs (AMD EPYC)."]}